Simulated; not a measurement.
{"formula": "SrCr2As2", "space_group": "I4/mmm", "property": "relaxed structure and formation energy", "method": {"name": "r²SCAN", "program": "dft", "known_error": "On magnetic metals in our tests, it missed measured formation enthalpies by 0.08 eV per atom and volumes by 2% on average. Its competing phases and elements may have used any of our builds. Put on one zero, their energies agreed within 0.13 meV per atom in nine of ten, but about one magnetic run in fifty ended in another state."}, "notes": ["A learned potential took the relaxation's first steps, and DFT finished it. No distortion of lower symmetry was looked for, except any that an order of spins or orbitals brings, so the crystal may be unstable against one.", "The hull is built from a list of measured and predicted phases of these elements, in the same method. Most of those were relaxed by a learned potential and then loosely by DFT, which in a few left the potential's cell as it was.", "In our tests the cohesive energies of 22 transition metals missed by 0.4 eV per atom on average, and a compound carries its elements' errors in proportion.", "The states at the Fermi level are averaged over about 0.1 eV.", "Our list of phases has no other structure of this formula, so none was compared.", "r²SCAN puts the magnetic metals Cr, Fe and Co too low in energy beside many of their compounds, so one that has been made can seem unstable, most of all where that element is among its competing phases. In our tests, the formation energies of CoSb, Co₂P, Zr₂Co, HfCo₂, FeGe, FeSi and Cr₃Si lay about 0.1 to 0.2 eV per atom above measured ones, but those of Pt's alloys with Cr or Fe (CrPt₃, FePt, FePt₃ and Fe₃Pt) lay about as far below.", "r²SCAN can give a metal moments that are too large, or that the real one lacks, and can choose the wrong order.", "r²SCAN's large moments on Cr made several metals' volumes over 5% too large in our tests."], "values": {"formation_energy_eV_per_atom": -0.705, "energy_above_hull_meV_per_atom": 0, "cohesive_energy_eV_per_atom": 3.61, "band_gap_eV": 0.0, "states_at_fermi_level_per_eV_per_atom": 0.51, "unenhanced_sommerfeld_coefficient_mJ_per_K2_per_mol_of_atoms": 1.2, "density_g_per_cm3": 5.43, "volume_Å3_per_atom": 20.88, "magnetic_order": "antiferromagnetic", "kind_of_order_is_decided_in_this_method": true, "net_moment_μB_per_formula_unit": 0.0, "dimensions_of_bonding": 3, "is_polar": false, "nearest_neighbours_Å": {"Cr–As": 2.52, "Sr–As": 3.33}, "neighbours": {"Sr": "8 As at 3.33 Å [SrAs₈ cube]", "Cr": "4 As at 2.52 Å and 4 Cr at 2.90 Å [CrAs₄ tetrahedron]", "As": "4 Cr at 2.52 Å and 4 Sr at 3.33 Å"}, "shortest_distances_of_other_pairs_Å": {"Sr–Cr": 3.72}, "lowest_mixture_of_other_formulas": [{"formula": "CrAs", "space_group": "P6_3/mmc", "share_of_atoms": 0.48, "formation_energy_eV_per_atom": -0.404, "structure_is_from": "the Materials Project"}, {"formula": "Sr5As4", "space_group": "Cmce", "share_of_atoms": 0.36, "formation_energy_eV_per_atom": -1.346, "structure_is_by_analogy": true}, {"formula": "Cr", "share_of_atoms": 0.16}], "energy_above_that_mixture_meV_per_atom": -26}, "measured": ["The measured magnetic order is antiferromagnetic, in a G-type pattern, at 12 K, by neutron diffraction, on a polycrystal (Das et al., arXiv:1705.04246, 2017).", "The measured ordered moment of its Cr atoms is 1.9 ± 0.1 μB, at 12 K, by neutron diffraction, on a polycrystal (Das et al., arXiv:1705.04246, 2017).", "The measured Néel temperature is 590 K, by neutron diffraction, on a polycrystal (Das et al., arXiv:1705.04246, 2017).", "The measured direction of the moments is along c, at 12 K, by neutron diffraction, on a polycrystal (Das et al., arXiv:1705.04246, 2017).", "A real order can be non-collinear, or repeat over a longer distance than any of the few arrangements that are calculated.", "An ordered moment that is measured by neutrons includes the orbital part, and in an antiferromagnet is lowered by zero-point fluctuations of the spins, while a calculated one is the spin within a sphere.", "Measured: band gap 0 eV (metallic, no gap)."], "structure": {"cell": {"a": 4.099, "c": 12.428}, "sites": [["Sr", "2a", 0, 0, 0], ["Cr", "4d", 0, 0.5, 0.25], ["As", "4e", 0, 0, 0.3677]], "relaxed_in": "r²SCAN", "before_relaxation": {"source": "a calculated one from the Materials Project", "space_group": "I4/mmm", "cell": {"a": 4.104, "c": 12.261}, "sites": [["Sr", "2a", 0, 0, 0], ["Cr", "4d", 0, 0.5, 0.25], ["As", "4e", 0, 0, 0.3584]]}}, "notes_on_the_results": {"notes": ["Through its 8 As, Sr shares faces with 4 Sr, edges with 4 Sr and 8 Cr, and corners with 16 Cr. Through its 4 As, Cr shares edges with 4 Sr and 4 Cr, and corners with 8 Sr and 4 Cr (Cr–As–Cr 109°).", "The formation energy is relative to fcc Sr (ferromagnetic in r²SCAN, unlike the real metal; the moments lower that metal by about 8 meV per Sr atom), antiferromagnetic bcc Cr and black As (not its usual form).", "The relaxed crystal is itself among the listed phases, one from the Materials Project, and the Materials Project or the COD lists a sample in its space group."]}, "run_times": {"relaxation_and_ground_state": ["r²SCAN single point, 11 runs: from 6 s (5 atoms, 100 k-points, spin-polarised) to 16 s (5 atoms, 864 k-points, spin-polarised) on 4 vCPUs (AMD EPYC), summing to 2.0 min.", "r²SCAN single point, 5 runs (spin-polarised): from 8 s (10 atoms, 432 k-points) to 18 s (20 atoms, 100 k-points, light settings) on 16 vCPUs, summing to 71 s.", "r²SCAN relaxation (5 atoms, 400 k-points, spin-polarised, 6 steps): 15 s on 4 vCPUs (AMD EPYC).", "r²SCAN relaxation, 6 runs (spin-polarised): from 6 s (10 atoms, 243 k-points, 5 steps) to 21 s (20 atoms, 98 k-points, 6 steps) on 16 vCPUs (AMD EPYC), summing to 68 s.", "r²SCAN single point with band energies (10 atoms, 432 k-points, bands at 123 k-points, spin-polarised): 18 s on 16 vCPUs (AMD EPYC).", "Together these used 51 vCPU-minutes."]}}